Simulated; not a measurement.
{"formula": "BaCu4Se3", "space_group": "Cmcm", "property": "spin–orbit splittings at the band edges", "method": {"name": "r²SCAN with spin–orbit coupling", "program": "dft", "known_error": "In our tests on 11 semiconductors with no atom heavier than tellurium, r²SCAN's split-off energies were typically 5% under the measured ones (in Carrier and Wei, arXiv:cond-mat/0403409), while its gaps are usually too narrow, and its spin splittings have had only one test against measurement (Sakano et al., arXiv:1205.3005)."}, "notes": ["The bands, and so the gap, were made self-consistent with spin–orbit coupling, with no atom moved.", "The crystal has an inversion, which with time reversal keeps every level twofold, so no band's spins are split.", "Coordinates of k are in the reciprocal axes of the conventional cell.", "The remaining notes are on the crystal's structure and ground state.", "r²SCAN puts Cu's and Ag's filled d levels too high, so such a compound's gap is typically 0.6 to 1.1 eV too narrow, and can close."], "values": {"r²SCAN_gap_without_the_coupling_eV": 0.09, "r²SCAN_gap_with_the_coupling_eV": 0.09, "valence_top_at": "Γ", "conduction_bottom_at": "zone-boundary point k = (0, 1, 0)", "valence_spin_splitting_meV": 0, "valence_spin_splitting_coefficient_α_eV_Å": 0, "conduction_spin_splitting_meV": 0, "conduction_spin_splitting_coefficient_α_eV_Å": 0}, "structure": {"cell": {"a": 4.099, "b": 15.113, "c": 10.338}, "sites": [["Ba", "4c", 0, 0.2416, 0.25], ["Cu", "8f", 0, 0.0008, 0.1237], ["Cu", "8f", 0, 0.4162, 0.5114], ["Se", "4c", 0, 0.5586, 0.25], ["Se", "8f", 0, 0.1515, 0.5525]], "relaxed_in": "r²SCAN", "starting_structure": "a guess, made by putting other elements into another crystal's structure, and relaxing or resizing it with learned potentials"}, "ground_state": {"method": "r²SCAN", "program": "dft", "energy_above_hull_meV_per_atom": 9, "magnetic_order": "none"}, "notes_on_the_results": {"notes": ["Without the coupling, neither edge is a threefold level that lies clear of the other bands, so no split-off energy is given."]}, "run_times": {"this_property": ["r²SCAN+SOC single point with band energies (16 atoms, 96 k-points, with a search for the band edges over many further k-points): 25 s on 16 vCPUs (AMD EPYC)."]}}